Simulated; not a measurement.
{"formula": "Tb5Ge3C", "space_group": "P6_3/mcm", "property": "Bader charges", "method": {"name": "r²SCAN, with Bader's analysis of the density", "program": "our DFT code", "known_error": "In our tests on ten compounds of lanthanides with 4f in the core, our DFT code's charge on the lanthanide was 0.03 to 0.08 e higher than VASP's, and no other element's differed by more."}, "notes": ["Sites are numbered by element in the order of the structure's list, and are given only where an element's atoms differ by 0.05 e or more.", "A Bader charge is not an oxidation state: in a salt it's usually smaller, and in an alloy it also counts how the atoms share the space.", "Our own script averages the atoms' charges, and gives any maximum of the density on a bond between two like atoms of a non-metal or metalloid to those atoms.", "Electrons between the atoms, as in an electride, count as an atom's unless the density has a maximum there.", "The remaining notes are on the crystal's structure and ground state.", "Tb is calculated as trivalent, with its 4f electrons held in the core, so their moment and levels are left out. Its PAW file is pslibrary's, regenerated with an added f projector that was set by agreement with VASP."], "structure": {"cell": {"a": 8.504, "c": 6.538}, "sites": [["Tb", "4d", "1/3", "2/3", 0], ["Tb", "6g", 0.2206, 0, 0.25], ["Ge", "6g", 0.5893, 0, 0.25], ["C", "2b", 0, 0, 0]], "relaxed_in": "r²SCAN", "starting_structure": "a calculated one from the Materials Project"}, "values": {"mean_charges_e": {"Tb": 1.52, "Ge": -1.86, "C": -2.01}, "charges_of_unlike_sites_e": {"Tb1": 1.43, "Tb2": 1.58}, "mean_basin_volumes_Å3": {"Tb": 18.1, "Ge": 32.3, "C": 17.1}}, "ground_state": {"method": "r²SCAN", "program": "our DFT code", "energy_above_hull_meV_per_atom": 32, "magnetic_order_without_4f_moments": "none"}, "run_times": {"this_property": ["Our DFT code, r²SCAN single point with Bader charges (18 atoms, 288 k-points): 17 s on 16 vCPUs (AMD EPYC)."]}}